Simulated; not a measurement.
{"material": "amorphous Hf₀.₈Ba₀.₂O₁.₈ on InP", "family": "amorphous insulators on silicon, germanium and other cubic channels", "design": {"channel": "InP", "host": "Hf", "guest": "Ba", "share": 0.2, "nitrogen": 0}, "what": "one cell of amorphous Hf₀.₈Ba₀.₂O₁.₈", "formula": "Ba7Hf28O63", "method": "Quenched from the melt with the learned potential PET-MAD, which also gave the vibrations, and relaxed with its cell in r²SCAN (our DFT code). The gap with vibrations is from one snapshot, so its difference from the gap at rest is noisy. A gap is at Γ. It passes over one filled level for every 20 anions, and up to as many empty ones that are spread over fewer than ten atoms. The optical permittivity is from r²SCAN in VASP.", "check_against_measurements": {"summary": "This method failed its check, against internal photoemission from one group on 12 channels and photoemission from seven groups on silicon. Between channels, a change in the insulator's conduction edge over the channel's valence edge was 0.68 eV off (root mean square), where 0.5 was allowed and predicting no change gives 0.70. A change of insulator was 0.69 eV off for electrons, against 0.64, and 0.87 for holes, against 0.92. Without silica, both were about twice as far off as predicting no change. Against internal photoemission, the conduction edges of insulators other than silica lay 0.5 eV too low on silicon, on average, and 0.5 eV too high on germanium. Barriers for holes were 0.7 eV too high on average, and Al₂O₃'s and HfO₂'s on silicon 0.9 to 2.3 eV too high. Nine of the alloy channels weren't compared, SiGe among them. The channel's gap, which the barrier for electrons subtracts, is unchecked, as are the density, the permittivity and the bonds.", "properties": {}}, "caveats": ["By our own rule, a cell is partly crystallised if its cations' strongest Bragg peak is over half a perfect crystal's. Glassy ones have 0.15 to 0.4 of it, and some lie between.", "The hybrid's gaps of these glasses can miss those of real films by about 2 eV either way. Silica's is 9.9 eV against a measured 8.9 (Afanas'ev and Stesmans, 2000)."], "quench_ps": 14.1, "partly_crystallised": false, "density_g_cm3": 7.677, "optical_permittivity_zz": 3.663, "gap_ev": {"r2scan": 4.458, "hse06": 5.509, "dielectric_dependent_pbe0": 6.468, "dielectric_dependent_pbe0_with_vibrations": 6.183}, "cations": {"Ba": {"anions_around": 6.429, "median_bond_angstrom": 2.742}, "Hf": {"anions_around": 6.0, "median_bond_angstrom": 2.083}}, "largest_force_left_ev_angstrom": 0.01, "structure_from_learned_potential": {"lattice_angstrom": [[11.499, 0.0, 0.0], [0.0, 11.499, 0.0], [0.0, 0.0, 11.499]], "sites_fractional": [["O", 0.2722, 0.3426, 0.8262], ["Hf", 0.1858, 0.3017, 0.375], ["Ba", 0.9252, 0.6833, 0.6647], ["O", 0.9735, 0.8335, 0.1418], ["Hf", 0.8424, 0.9469, 0.1921], ["Hf", 0.2436, 0.627, 0.9996], ["O", 0.3732, 0.2305, 0.6501], ["O", 0.9131, 0.1032, 0.1856], ["Hf", 0.1839, 0.8604, 0.838], ["O", 0.8388, 0.2521, 0.7034], ["O", 0.388, 0.5348, 0.0197], ["O", 0.9305, 0.7512, 0.454], ["O", 0.4201, 0.5145, 0.6509], ["O", 0.9886, 0.0961, 0.6577], ["Hf", 0.78, 0.418, 0.687], ["Hf", 0.417, 0.0092, 0.9799], ["O", 0.192, 0.5343, 0.7046], ["O", 0.1983, 0.025, 0.1802], ["O", 0.2426, 0.1235, 0.4262], ["Ba", 0.9904, 0.6005, 0.2947], ["O", 0.4991, 0.7551, 0.2701], ["Hf", 0.939, 0.8296, 0.958], ["O", 0.1223, 0.317, 0.6565], ["O", 0.8295, 0.9112, 0.6121], ["O", 0.624, 0.9412, 0.4505], ["O", 0.1633, 0.4723, 0.9749], ["O", 0.1191, 0.4278, 0.2893], ["O", 0.7951, 0.9192, 0.0167], ["O", 0.8367, 0.6919, 0.9274], ["Hf", 0.3662, 0.3632, 0.987], ["O", 0.748, 0.5484, 0.2739], ["Hf", 0.6291, 0.3243, 0.9605], ["O", 0.4891, 0.3724, 0.874], ["Hf", 0.3234, 0.0881, 0.2819], ["O", 0.5892, 0.1332, 0.9749], ["O", 0.2811, 0.9025, 0.9879], ["O", 0.3328, 0.1765, 0.9678], ["Hf", 0.5804, 0.5879, 0.5978], ["Ba", 0.0618, 0.2689, 0.1157], ["O", 0.5347, 0.5513, 0.4276], ["O", 0.5519, 0.8951, 0.94], ["Hf", 0.7998, 0.0749, 0.659], ["Hf", 0.0156, 0.0876, 0.8361], ["O", 0.4095, 0.0343, 0.8055], ["Hf", 0.7714, 0.399, 0.1884], ["Hf", 0.3208, 0.7602, 0.3275], ["O", 0.2976, 0.7036, 0.8516], ["Hf", 0.633, 0.6563, 0.3362], ["O", 0.1622, 0.8272, 0.3055], ["O", 0.9028, 0.3328, 0.2713], ["Hf", 0.9705, 0.2646, 0.5812], ["Hf", 0.2998, 0.1631, 0.7919], ["O", 0.8758, 0.9837, 0.3664], ["O", 0.4975, 0.3096, 0.0988], ["O", 0.0544, 0.9776, 0.9719], ["O", 0.1779, 0.0381, 0.7804], ["Hf", 0.7922, 0.8531, 0.4549], ["Hf", 0.2993, 0.3901, 0.6436], ["O", 0.6829, 0.0278, 0.2064], ["Hf", 0.6807, 0.0058, 0.9038], ["O", 0.4826, 0.7236, 0.672], ["O", 0.0121, 0.8457, 0.7958], ["Hf", 0.5885, 0.1724, 0.1748], ["O", 0.0517, 0.2498, 0.8821], ["Ba", 0.4664, 0.9518, 0.6078], ["O", 0.3825, 0.9212, 0.3599], ["Hf", 0.8557, 0.1793, 0.337], ["Ba", 0.5448, 0.6677, 0.9035], ["O", 0.7319, 0.2571, 0.0862], ["Ba", 0.0916, 0.9573, 0.4898], ["Hf", 0.1524, 0.8707, 0.1291], ["Hf", 0.5586, 0.9302, 0.2959], ["O", 0.677, 0.4842, 0.0369], ["O", 0.1057, 0.7482, 0.9785], ["O", 0.2763, 0.2517, 0.235], ["O", 0.4994, 0.1278, 0.3258], ["Hf", 0.3121, 0.6702, 0.6584], ["O", 0.0226, 0.2153, 0.4203], ["O", 0.2642, 0.7166, 0.1514], ["Hf", 0.8305, 0.5211, 0.9449], ["O", 0.4598, 0.0238, 0.1495], ["O", 0.9454, 0.4915, 0.8098], ["O", 0.6895, 0.266, 0.2975], ["O", 0.6382, 0.4157, 0.5971], ["Ba", 0.5194, 0.3146, 0.4489], ["O", 0.2318, 0.8273, 0.6723], ["O", 0.7123, 0.5869, 0.7236], ["O", 0.6476, 0.0364, 0.7347], ["O", 0.8103, 0.1682, 0.5056], ["O", 0.9082, 0.4291, 0.5703], ["O", 0.7519, 0.3828, 0.8581], ["O", 0.2954, 0.3866, 0.4735], ["Hf", 0.1005, 0.4117, 0.8174], ["O", 0.6871, 0.7024, 0.496], ["O", 0.9074, 0.4666, 0.084], ["O", 0.723, 0.8166, 0.2805], ["O", 0.3024, 0.6917, 0.4823], ["O", 0.8458, 0.0481, 0.8377]]}, "structure_after_r2scan": {"lattice_angstrom": [[11.43, -0.237, 0.082], [-0.237, 10.506, 0.235], [0.082, 0.235, 12.56]], "sites_fractional": [["O", 0.3022, 0.3792, 0.8057], ["Hf", 0.1992, 0.3113, 0.3592], ["Ba", 0.9018, 0.7622, 0.7023], ["O", 0.9387, 0.8452, 0.1573], ["Hf", 0.8078, 0.9603, 0.1973], ["Hf", 0.2504, 0.6575, 0.0101], ["O", 0.3798, 0.208, 0.6639], ["O", 0.8957, 0.1274, 0.1981], ["Hf", 0.2174, 0.8665, 0.8197], ["O", 0.8893, 0.2412, 0.7252], ["O", 0.4031, 0.5774, 0.0059], ["O", 0.9184, 0.791, 0.4922], ["O", 0.4294, 0.4988, 0.6236], ["O", 0.974, 0.0617, 0.6341], ["Hf", 0.8123, 0.4208, 0.7045], ["Hf", 0.4207, 0.0114, 0.9677], ["O", 0.2004, 0.5217, 0.6618], ["O", 0.1689, 0.9998, 0.1659], ["O", 0.2214, 0.1148, 0.3899], ["Ba", 0.9697, 0.5725, 0.3977], ["O", 0.4741, 0.7096, 0.3044], ["Hf", 0.9455, 0.8583, 0.9786], ["O", 0.1469, 0.2715, 0.6382], ["O", 0.7389, 0.9146, 0.6105], ["O", 0.5811, 0.9462, 0.4498], ["O", 0.1958, 0.4671, 0.978], ["O", 0.1989, 0.5092, 0.3461], ["O", 0.7875, 0.9489, 0.0283], ["O", 0.8396, 0.7143, 0.9242], ["Hf", 0.3732, 0.3912, 0.9673], ["O", 0.735, 0.5483, 0.2556], ["Hf", 0.636, 0.3359, 0.9621], ["O", 0.5152, 0.4183, 0.8767], ["Hf", 0.2995, 0.0753, 0.2537], ["O", 0.5826, 0.1373, 0.9695], ["O", 0.3072, 0.8483, 0.9663], ["O", 0.3321, 0.1881, 0.9494], ["Hf", 0.5987, 0.5616, 0.6011], ["Ba", 0.0692, 0.2355, 0.0766], ["O", 0.563, 0.4931, 0.4474], ["O", 0.5565, 0.901, 0.9113], ["Hf", 0.7907, 0.0822, 0.6593], ["Hf", 0.0043, 0.1043, 0.8078], ["O", 0.3606, 0.0114, 0.8158], ["Hf", 0.7899, 0.4058, 0.1744], ["Hf", 0.2879, 0.683, 0.3333], ["O", 0.2252, 0.6623, 0.8378], ["Hf", 0.6233, 0.6278, 0.3467], ["O", 0.1246, 0.7652, 0.3326], ["O", 0.917, 0.3726, 0.2757], ["Hf", 0.9908, 0.2568, 0.576], ["Hf", 0.2755, 0.1826, 0.7956], ["O", 0.8371, 0.0033, 0.3609], ["O", 0.4903, 0.324, 0.0791], ["O", 0.0049, 0.0452, 0.9606], ["O", 0.1578, 0.0433, 0.7632], ["Hf", 0.7657, 0.8629, 0.4599], ["Hf", 0.3052, 0.3639, 0.6086], ["O", 0.6341, 0.0029, 0.1919], ["Hf", 0.6921, 0.0176, 0.903], ["O", 0.501, 0.7115, 0.6768], ["O", 0.0431, 0.8502, 0.8386], ["Hf", 0.5654, 0.1756, 0.1669], ["O", 0.0986, 0.2662, 0.8501], ["Ba", 0.4931, 0.9596, 0.6501], ["O", 0.3429, 0.8975, 0.3166], ["Hf", 0.8607, 0.2008, 0.3454], ["Ba", 0.5821, 0.6625, 0.888], ["O", 0.7165, 0.2579, 0.0931], ["Ba", 0.1312, 0.9268, 0.4985], ["Hf", 0.1135, 0.8242, 0.1795], ["Hf", 0.5243, 0.9138, 0.3105], ["O", 0.705, 0.4993, 0.0263], ["O", 0.0834, 0.7474, 0.032], ["O", 0.2469, 0.2625, 0.2166], ["O", 0.4745, 0.1229, 0.3042], ["Hf", 0.3286, 0.6624, 0.6418], ["O", 0.0309, 0.2564, 0.4197], ["O", 0.2519, 0.7011, 0.1672], ["Hf", 0.8619, 0.5268, 0.9417], ["O", 0.4203, 0.0516, 0.1219], ["O", 0.9711, 0.5138, 0.8097], ["O", 0.7011, 0.2596, 0.2923], ["O", 0.6692, 0.3858, 0.6248], ["Ba", 0.5612, 0.2547, 0.4676], ["O", 0.2664, 0.8369, 0.6706], ["O", 0.7326, 0.5917, 0.7161], ["O", 0.6516, 0.0997, 0.7537], ["O", 0.8133, 0.1885, 0.5141], ["O", 0.9314, 0.436, 0.5827], ["O", 0.7751, 0.377, 0.8649], ["O", 0.3301, 0.3351, 0.4582], ["Hf", 0.1452, 0.4685, 0.8167], ["O", 0.6876, 0.6831, 0.4906], ["O", 0.9283, 0.4487, 0.0669], ["O", 0.6998, 0.813, 0.3047], ["O", 0.3044, 0.701, 0.4916], ["O", 0.8424, 0.9927, 0.8104]]}, "run_times": ["r²SCAN and HSE06 on the channel's crystal in our DFT code (8 atoms): 28 s on 16 vCPUs (AMD EPYC).", "melt, quench and vibrations of the glass with PET-MAD, 6 runs (98 atoms): 853 to 956 s each on 4 vCPUs (Intel Xeon).", "r²SCAN relaxation of the glass in our DFT code, 6 runs (98 atoms): 169 to 1,075 s each on 16 vCPUs (AMD EPYC, Intel Xeon).", "levels of the glass in our DFT code, once with HSE06 and twice with dielectric-dependent PBE0, 6 runs (98 atoms): 490 to 875 s each on 16 vCPUs (AMD EPYC, Intel Xeon).", "melt and quench of the insulator on the channel with PET-MAD, 10 runs (240 atoms): 676 to 1,256 s each on 16 vCPUs (AMD EPYC, Intel Xeon).", "r²SCAN relaxation of the stack in our DFT code, 10 runs (240 atoms): 362 to 948 s each on 16 vCPUs (AMD EPYC, Intel Xeon)."]}